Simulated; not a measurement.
{"formula": "ScVPt2Sn2", "space_group": "Pmn2_1", "property": "band gap and magnetic moments under pressure", "method": {"name": "r²SCAN, from cells of slightly less and more volume with the shape and atoms relaxed, at 0 K", "program": "dft", "known_error": "In our tests of r²SCAN on nine mostly stiff crystals without moments, the gap's dE/d ln V was on average 1.0 eV from the measured one and its dE/dP 7 meV per GPa, though a soft crystal's error per GPa can be many times that, and those tests say nothing of a magnet's slopes."}, "notes": ["The slopes leave out spin–orbit coupling, which can change them.", "The remaining notes are on the crystal's structure and ground state.", "In an intermetallic compound, boride, carbide or silicide of a transition metal, the gap in r²SCAN can be too wide as well as too narrow.", "r²SCAN can choose the wrong magnetic order, or give one to a crystal that really has none."], "caution": "The crystal's structure or ground state is in some doubt; see the notes after the results.", "structure": {"cell": {"a": 4.424, "b": 8.802, "c": 6.247}, "sites": [["Sc", "2a", 0, 0.1239, 0], ["V", "2a", 0, 0.625, 0.0097], ["Pt", "2a", 0, 0.3842, 0.2646], ["Pt", "2a", 0, 0.8624, 0.2436], ["Sn", "2a", 0, 0.1262, 0.4949], ["Sn", "2a", 0, 0.624, 0.5198]], "relaxed_in": "r²SCAN", "starting_structure": "a calculated one from the Open Quantum Materials Database"}, "values": {"gap_slope_with_pressure_meV_per_GPa": 10.3, "gap_slope_with_log_volume_eV": -1.27, "least_direct_gap_slope_with_log_volume_eV": -2.66, "log_moment_slope_with_log_volume": 4.49, "hydrostatic_bulk_modulus_GPa": 123}, "ground_state": {"method": "r²SCAN", "program": "dft", "energy_above_hull_meV_per_atom": 0, "band_gap_eV": 0.36, "band_gap_with_spin_orbit_eV": 0.33, "magnetic_order": "antiferromagnetic"}, "notes_on_the_results": {"notes": ["With 1% less and more volume (steps of 0.01 in ln V), and the shape and atoms relaxed, in the same magnetic order, the pressure changes by +1.26 and −1.20 GPa, which is a bulk modulus of 123 GPa. Each 1% of volume changes a by 0.33%, b by 0.33% and c by 0.34%.", "The r²SCAN gap changes by +14 meV when squeezed and by −12 meV when stretched, so dE/d ln V is −1.27 eV and dE/dP is 10.3 meV per GPa.", "The least direct gap changes by +29 meV when squeezed and by −25 meV when stretched, so its dE/d ln V is −2.66 eV and its dE/dP is 21.6 meV per GPa.", "The integral of the spin density's size, which is 0.36 μB per atom, changes by −4.66% when squeezed and by +4.31% when stretched, so d ln m/d ln V is 4.49.", "The remaining notes are on the crystal's structure and ground state.", "In its magnetic order, a distortion shifts atoms by up to 0.01 Å, which is averaged out in the structure that is given.", "The ground state's band edges weren't searched for again with spin–orbit coupling, so its gap with that may be too wide."]}, "run_times": {"this_property": ["r²SCAN relaxation in a fixed cell, 7 runs (24 atoms, 72 k-points, spin-polarised): from 41 s (1 step) to 2.0 min (4 steps) on 16 vCPUs (AMD EPYC), summing to 8.8 min.", "r²SCAN single point with band energies, 3 runs (24 atoms, 72 k-points, bands at 33 k-points, spin-polarised): 60 to 65 s each on 16 vCPUs (AMD EPYC), summing to 3.1 min.", "Together these used 3.2 vCPU-hours."]}}